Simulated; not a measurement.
{"formula": "YRh6P4", "space_group": "P-6", "property": "orbital make-up of the electronic states", "method": {"name": "r²SCAN, with Löwdin's projections of the states", "program": "our DFT code", "known_error": "In our tests on 61 crystals, our DFT code and VASP agreed within 0.05 eV on a centre and 1 point on a share nine times in ten, but another choice of orbitals often changes a share by 10 to 60% of itself, and typically moves a centre by 0.1 eV, or by 0.3 for an early metal's d and 0.7 for a metal's p."}, "notes": ["Our DFT code projects the states on free atoms' orbitals, made orthogonal by Löwdin's method, and our own script averages over energy, so counts and shares are approximate.", "A shell's centre is the mean energy of the middle 80% of its filled states, over all its element's atoms, and its marks are the means around their 10% and 90% points. Its count includes its share of the bonds, so a formally empty shell has one too.", "Energies are from the Fermi level, and states are counted down to −12 eV, or −17 for Y 4d and P 3p. A shell may have gaps between its marks, so its centre is a mean and needn't be a level. Weight in a distant band can pull a mark far out, and the centre too.", "Densities of states are of both spins, and are converged to about 5%, except beside narrow peaks and in dips. Those at the Fermi level are averaged over about 0.1 eV, so beside a steep edge they take in its tail.", "The rest of the states lies in shells that aren't named, such as most elements' outer s, or in no orbital, as between the atoms. Most metals' empty p shells aren't projected on, so their neighbours' counts and shares take in part of that weight.", "The d shell of Y is wide enough to take in part of the neighbours' states, so its weight in the filled states and at the Fermi level can be too high."], "values": {"filled_shells": {"Y 4d": {"electrons_per_atom": 2.1, "centre_eV": -3.74, "lower_mark_eV": null, "upper_mark_eV": -0.9}, "Rh 4d": {"electrons_per_atom": 8.2, "centre_eV": -3.36, "lower_mark_eV": -6.2, "upper_mark_eV": -1.3}, "P 3p": {"electrons_per_atom": 3.4, "centre_eV": -5.41, "lower_mark_eV": -7.3, "upper_mark_eV": -1.9}}, "states_at_the_fermi_level_per_eV_per_atom": 0.39, "mean_states_per_eV_per_atom_in_ranges_from_the_fermi_level": {"−1.5 to 0 eV": 0.46, "−0.3 to 0 eV": 0.48, "0 to 0.3 eV": 0.43, "0 to 1.5 eV": 0.47}, "shares_at_the_fermi_level_percent": {"Rh 4d": 68, "P 3p": 18, "Y 4d": 8, "the rest": 6}, "states_at_the_fermi_level_per_eV_per_atom_of_its_element": {"Y 4d": 0.34, "Rh 4d": 0.49, "P 3p": 0.19}}, "structure": {"cell": {"a": 6.959, "c": 3.755}, "sites": [["Y", "1a", 0, 0, 0], ["Rh", "3j", 0.4966, 0.0649, 0], ["Rh", "3k", 0.1765, 0.7818, 0.5], ["P", "1c", "1/3", "2/3", 0], ["P", "3k", 0.3709, 0.1726, 0.5]], "relaxed_in": "r²SCAN", "starting_structure": "a calculated one, made by putting other elements into a structure from the Materials Project or the Crystallography Open Database and relaxing it with the learned potential PET-OMat"}, "ground_state": {"method": "r²SCAN", "program": "our DFT code", "energy_above_hull_meV_per_atom": 47, "magnetic_order": "none"}, "notes_on_the_results": {"notes": ["Part of Y 4d lies far down, among the s bands, which pull its lower mark down to −9.8 eV, so that isn't given as a value.", "Within 1.5 eV of the Fermi level the density of states, per eV and atom and averaged over about 0.1 eV, is highest (0.78) at +1.45 eV. Within 1.5 eV of the Fermi level it is lowest (0.27) at −0.80 eV."]}, "run_times": {"this_property": ["Our DFT code, r²SCAN single point with density of states (11 atoms, 360 k-points, 2,178-point k-mesh for the density of states): 29 s on 16 vCPUs (AMD EPYC)."]}}